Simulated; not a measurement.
{"formula": "InP", "space_group": "F-43m", "property": "orbital make-up of the electronic states", "method": {"name": "r²SCAN+rVV10, with Löwdin's projections of the states", "program": "our DFT code", "known_error": "In our tests on 61 crystals, our DFT code and VASP agreed within 0.05 eV on a centre and 1 point on a share nine times in ten, but another choice of orbitals often changes a share by 10 to 60% of itself, and typically moves a centre by 0.1 eV, or by 0.3 for an early metal's d and 0.7 for a metal's p."}, "notes": ["Our DFT code projects the states on free atoms' orbitals, made orthogonal by Löwdin's method, and our own script averages over energy, so counts and shares are approximate.", "A shell's centre is the mean energy of the middle 80% of its filled states, over all its element's atoms, and its marks are the means around their 10% and 90% points. Its count includes its share of the bonds, so a formally empty shell has one too.", "Energies are from the valence-band top, and states are counted down to −17 eV. A shell may have gaps between its marks, so its centre is a mean and needn't be a level. Weight in a distant band can pull a mark far out, and the centre too.", "The shares of the highest filled and the lowest empty state are means over any states that are degenerate with them. Those within 0.3 eV can differ, since a flatter band nearby can outweigh that state.", "These states are calculated without spin–orbit coupling, which would split In 5p."], "caution": "Some of these results are doubtful; see the notes after them.", "values": {"filled_shells": {"In 5s": {"electrons_per_atom": 1.0, "centre_eV": -6.04, "lower_mark_eV": -10.8, "upper_mark_eV": -3.1}, "In 5p": {"electrons_per_atom": 1.7, "centre_eV": null, "lower_mark_eV": null, "upper_mark_eV": -1.2}, "P 3p": {"electrons_per_atom": 3.9, "centre_eV": -2.57, "lower_mark_eV": -5.5, "upper_mark_eV": -0.9}}, "shares_within_0.3_eV_of_the_valence_band_top_percent": {"P 3p": 87, "In 5p": 10, "the rest": 3}, "shares_within_0.3_eV_of_the_conduction_band_bottom_percent": {"In 5s": 52, "P 3p": 9, "In 5p": 2, "the rest": 37}, "shares_of_the_highest_filled_state_percent": {"P 3p": 90, "In 5p": 7, "the rest": 3}, "shares_of_the_lowest_empty_state_percent": {"In 5s": 59, "the rest": 41}}, "structure": {"cell": {"a": 5.886}, "sites": [["In", "4a", 0, 0, 0], ["P", "4c", 0.25, 0.25, 0.25]], "relaxed_in": "r²SCAN+rVV10", "starting_structure": "a measured one from the Crystallography Open Database"}, "ground_state": {"method": "r²SCAN+rVV10", "program": "our DFT code", "energy_above_hull_meV_per_atom": 0, "magnetic_order": "none"}, "notes_on_the_results": {"notes": ["Part of In 5p lies far down, among the s bands, which pull its lower mark down to −10.3 eV, and can pull its centre too, which comes out at −4.27 eV, so neither is given as a value.", "At the conduction-band bottom the band is so light that few k-points lie near it, so the shares within 0.3 eV of it may be off by 10 points.", "The rest of the states lies in shells that aren't named, such as most elements' outer s, or in no orbital, as between the atoms. At the lowest empty state it is so large that the named shells are a poor description.", "The remaining notes are on the crystal's structure and ground state.", "At its size, the gap in r²SCAN+rVV10 is typically 20 to 40% too narrow, by our tests, and can be under half the real one."]}, "run_times": {"this_property": ["Our DFT code, r²SCAN+rVV10 single point with density of states (2 atoms, 8×8×8 k-mesh, 16×16×16 k-mesh for the density of states): 5 s on 4 vCPUs (AMD EPYC)."]}}